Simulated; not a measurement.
{"formula": "Fe2B", "space_group": "I4/mcm", "property": "dilute substitutional solute", "of": {"solute": "Se"}, "method": {"name": "r²SCAN supercell, relaxed in a fixed cell and corrected for its strain", "program": "dft", "known_error": "In pure non-magnetic metals, plain r²SCAN missed 22 measured heats of solution by 0.13 eV on average and up to 0.5, 32 changes of volume by 0.6 Å³ and up to 3.8, with transition metals' the worst, and 18 bindings with a vacancy by 0.07 eV and up to 0.2, and all three heats at saturation were 0.3 to 0.7 eV too high; no compound was checked; no magnet was checked in this functional."}, "notes": ["One atom of Se took the place of one of B or Fe in a ferromagnetic supercell of 96 atoms that repeats every 10.2 Å, and the atoms were relaxed in the fixed cell. Each of two unlike sites was calculated.", "No site between the atoms was calculated. Each relaxation kept its starting symmetry, so a lower form with less would have been missed. Zero-point motion and the entropy of vibrations are left out.", "The remaining notes are on the crystal's structure and ground state.", "r²SCAN can give a metal moments that are too large, or that the real one lacks, and can choose the wrong order."], "caution": "Some of these results are doubtful; see the notes after them.", "values": {"replaces": "B", "heat_of_solution_from_its_element_eV": 2.68, "chemical_potential_of_the_replaced_atom_for_that_heat_from_its_element_eV": -0.73, "heat_of_solution_at_saturation_eV": 3.5, "change_of_volume_Å3_per_solute_atom": 11.3}, "structure": {"cell": {"a": 5.09, "c": 4.238}, "sites": [["Fe", "8h", 0.1675, 0.6675, 0], ["B", "4a", 0, 0, 0.25]], "relaxed_in": "r²SCAN", "starting_structure": "a measured one from the Crystallography Open Database"}, "ground_state": {"method": "r²SCAN", "program": "dft", "energy_above_hull_meV_per_atom": 0, "magnetic_order": "ferromagnetic"}, "notes_on_the_results": {"notes": ["Its heat of solution on B is 2.68 eV, counted from trigonal Se (space group P3_121). That is for the growth of the host that favours the solute most, with a chemical potential, counted from the element at 0 K, of −0.73 eV for B, in equilibrium with elemental Fe. It would be 3.77 eV on Fe, in the growth that favours each. At saturation the heat on B is 3.50 eV, with chemical potentials, counted from the elements at 0 K, of −0.82 eV for Se and −0.73 eV for B, in equilibrium with elemental Fe and solid FeSe from the Materials Project. The higher that is, the less dissolves.", "Relaxing moves the nearest atoms: 2 B by 0.23 Å outwards on average; 8 Fe by 0.13 Å outwards on average. By the cell's stress and the host's bulk modulus, each atom of Se would swell the crystal by 11.3 Å³, or 124% of a mean atom's volume. For the fixed cell's strain, 0.07 eV has been taken off its energy there. For so large a misfit, larger cells changed the heats by up to 0.2 eV in our tests. The Se has next to no moment. It changes the crystal's net moment by −1.57 μB.", "The remaining notes are on the crystal's structure and ground state.", "Learned potentials relaxed some other structures of this formula and put them higher, and DFT didn't calculate them, so one may still be lower."]}, "run_times": {"this_property": ["Choice of a supercell: 2 s on 16 vCPUs (Intel Xeon).", "r²SCAN single point, 5 runs (spin-polarised): from 48 s (6 atoms, 3,200 k-points) to 12 min (96 atoms, 200 k-points) on 16 vCPUs, summing to 22 min.", "r²SCAN relaxation in a fixed cell, 4 runs (96 atoms, 16 k-points, spin-polarised): from 94 s (4 steps) to 3.3 min (6 steps) on 16 vCPUs (AMD EPYC), summing to 9.7 min.", "Together these used 8.3 vCPU-hours.", "Its runs, timed or not, include those on the perfect crystal, but not any shared ones behind its elements' energies and its competing phases."]}}